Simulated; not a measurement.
{"formula": "KDy(SO4)2·H2O", "space_group": "P2_1/c", "property": "band gap under pressure", "method": {"name": "r²SCAN, from cells of slightly less and more volume with the shape and atoms relaxed, at 0 K", "program": "our DFT code", "known_error": "In our tests of r²SCAN on nine mostly stiff crystals without moments, the gap's dE/d ln V was on average 1.0 eV from the measured one and its dE/dP 7 meV per GPa, though a soft crystal's error per GPa can be many times that; none of those tests used our PAW files with 4f in the core."}, "notes": ["The remaining notes are on the crystal's structure and ground state.", "Dy is calculated as trivalent, with its 4f electrons held in the core, so their moment and levels are left out. Its PAW file is pslibrary's, regenerated with an added f projector that was set by agreement with VASP.", "The gap in r²SCAN is usually too narrow, but the 4f levels that are left out, above all Pr's and Tb's, can really lie inside a wide gap, and make the real one narrower still."], "caution": "Some of these results are doubtful; see the notes after them.", "values": {"gap_slope_with_pressure_meV_per_GPa": null, "gap_slope_with_log_volume_eV": null, "least_direct_gap_slope_with_log_volume_eV": null, "hydrostatic_bulk_modulus_GPa": 37.2}, "structure": {"cell": {"a": 10.093, "b": 8.211, "c": 10.28, "beta": 119.11}, "sites": [["K", "4e", 0.2073, 0.1669, 0.1848], ["Dy", "4e", 0.2543, 0.6413, 0.0403], ["H", "4e", 0.4397, 0.5563, 0.6394], ["H", "4e", 0.3207, 0.5165, 0.4785], ["S", "4e", 0.0529, 0.6347, 0.183], ["S", "4e", 0.4932, 0.2064, 0.5958], ["O", "4e", 0.0619, 0.7594, 0.0821], ["O", "4e", 0.0841, 0.7083, 0.3255], ["O", "4e", 0.1014, 0.0641, 0.3854], ["O", "4e", 0.166, 0.5091, 0.2017], ["O", "4e", 0.3358, 0.5809, 0.564], ["O", "4e", 0.3769, 0.6182, 0.902], ["O", "4e", 0.4002, 0.0918, 0.6291], ["O", "4e", 0.4022, 0.2109, 0.9544], ["O", "4e", 0.445, 0.6738, 0.2801]], "relaxed_in": "r²SCAN", "starting_structure": "a calculated one from the Materials Project"}, "ground_state": {"method": "r²SCAN", "program": "our DFT code", "energy_above_hull_meV_per_atom": 0, "band_gap_eV": 6.47, "magnetic_order_without_4f_moments": "none"}, "notes_on_the_results": {"notes": ["With 2% less and more volume (steps of 0.02 in ln V), and the shape and atoms relaxed, the pressure changes by +0.77 and −0.72 GPa, which is a bulk modulus of 37.2 GPa. Each 1% of volume changes a by 0.08%, b by 0.80% and c by 0.18%, and the angles too.", "The r²SCAN gap changes by +82 meV when squeezed and by −92 meV when stretched. Those make no single slope. The squeezed side alone gives a dE/d ln V of −4.08 eV and the stretched side −4.58, and neither counts as a result.", "The least direct gap changes by +82 meV when squeezed and by −92 meV when stretched. Those make no single slope. The squeezed side alone gives a dE/d ln V of −4.11 eV and the stretched side −4.58, and neither counts as a result.", "The remaining notes are on the crystal's structure and ground state.", "The crystal's relaxation moved far from the starting structure.", "Learned potentials relaxed some other structures of this formula and put them higher, and DFT didn't calculate them, so one may still be lower."]}, "run_times": {"this_property": ["Our DFT code, r²SCAN relaxation in a fixed cell, 9 runs (60 atoms, 60 k-points): from 52 s (7 steps) to 1.9 min (6 steps) on 16 vCPUs, summing to 12 min.", "Our DFT code, r²SCAN single point with band energies, 3 runs (60 atoms, 16 k-points, bands at 41 k-points): 27 to 44 s each on 16 vCPUs (Intel Xeon), summing to 1.9 min.", "Together these used 3.8 vCPU-hours."]}}